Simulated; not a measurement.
{"title": "Ru dissolved in Al₃Sc", "series": ["Guests in Al₃Sc, on the Al site", "Guests in Al₃Sc, on the Sc site", "Ru in intermetallic compounds, on a host atom's site"], "method": "Plane-wave PAW DFT in our DFT code, in a neutral periodic cell of the ideal crystal, of fixed size, at 0 K, with no zero-point energy or spin–orbit coupling. The learned potential PET-OMat-S 1.0 proposed starting structures, and gives none of the values. r²SCAN relaxed them with quicker settings: a 2×2×2 k-mesh, a smearing of 0.2 eV, coarser grids, larger cores for a host's late metals, and plane waves that fade out around 390 eV. r²SCAN's energies are single points at those structures, on a 6×6×6 mesh (interpolated from a coarser one) with that cutoff at 450 eV and a search for lower electronic and magnetic states, and are extrapolated from a smearing of 0.1 eV to none. PBEsol, RPBE and optB86b-vdW gave single points on the coarse mesh, with spin only where r²SCAN has moments and with those structures stretched to each one's own lattice, and take r²SCAN's correction for the mesh.", "definitions": "A solution energy is that of putting one guest atom in the crystal, and is positive where that costs energy. The guest comes from hexagonal close-packed Ru. A removed host atom goes to a reservoir at either of two limits. Each is where the host meets that pure element (face-centred cubic Al; hexagonal close-packed Sc) or, if that comes first, where the other element's vacancies cost nothing. Each method has its own limits, which are named as in r²SCAN. These are outer bounds, which ignore antisites, the host's other compounds and any that the guest would form. A relaxation volume is by how much the defect would swell a free crystal, from the cell's pressure. The strain energy is roughly what that swelling would take off the solution energy, and hasn't been taken off. A route's highest saddle includes the making of any vacancy, and so is its activation energy in equilibrium, along its easiest direction. Routes and sites that aren't listed aren't compared, and may be lower.", "known_errors": "These solution energies haven't been checked against measurements. In compounds, activation energies were on average 51% off the measured ones, and 9 of 10 were too high. That misses our mark for the values. In tests, a final mesh 1.6 times as dense moved 9 solution energies by 0.03 eV on average (0.9% of their size, and 0.06 eV at most). Cells of twice the size moved 15 solution energies by 0.05 eV on average (1.4% of their size, and 0.19 eV at most). VASP in our DFT code's place moved 9 solution energies by 0.01 eV on average (0.3% of their size, and 0.03 eV at most).", "host": {"name": "Al₃Sc", "structure": "Cu₃Au type", "space_group": "Pm-3m (221)", "r²SCAN lattice constants, Å": [4.087, 4.087, 4.087], "r²SCAN bulk modulus, GPa": 94, "supercell": "108 sites, at least 12.26 Å from their images", "formation energy, eV per atom": {"r²SCAN": -0.49, "PBEsol": -0.47, "RPBE": -0.44, "optB86b-vdW": -0.48}, "r²SCAN mean Bader charges, e": {"Al": -0.42, "Sc": 1.26}, "r²SCAN chemical potentials, in eV from the pure elements'": {"Al-rich": {"Al": 0.0, "Sc": -1.96}, "Sc-rich": {"Al": -0.65, "Sc": 0.0}}}, "sites": {"on the Al site": {"solution energy, eV": {"against pure Al": {"r²SCAN": -0.56, "PBEsol": -0.36, "RPBE": -0.51, "optB86b-vdW": -0.39}, "Al-rich": {"r²SCAN": -0.56, "PBEsol": -0.36, "RPBE": -0.51, "optB86b-vdW": -0.39}, "Sc-rich": {"r²SCAN": -1.22, "PBEsol": -0.99, "RPBE": -1.09, "optB86b-vdW": -1.03}}, "agreement": "r²SCAN, PBEsol, RPBE and optB86b-vdW put its value against pure Al from -0.56 to -0.36 eV, a spread of 36% of r²SCAN's value.", "in r²SCAN": {"guest's nearest atoms' distances, Å": {"Al": [2.75, 2.75, 2.75, 2.75, 2.75, 2.75, 2.75, 2.75], "Sc": [2.94, 2.94, 2.94, 2.94]}, "guest's Bader charge, e": -2.51, "guest's Bader volume, Å³": 27.0, "guest's moment, μB": 0.0, "relaxation volume, Å³": -2.6, "those distances in the perfect crystal, Å": {"Al": [2.89, 2.89, 2.89, 2.89, 2.89, 2.89, 2.89, 2.89], "Sc": [2.89, 2.89, 2.89, 2.89]}, "guest's distance from the site, Å": 0.0, "largest move of a host atom, Å": 0.14, "strain energy of the fixed cell, eV": 0.0, "atoms around the guest (x y z from it, Å)": "Al 0.00 -1.95 1.94; Al -1.95 0.00 1.94; Al 0.00 1.95 1.94; Al 1.95 0.00 1.94; Al -1.95 0.00 -1.95; Al 0.00 -1.95 -1.95; Al 0.00 1.95 -1.95; Al 1.95 0.00 -1.95; Sc 2.08 -2.08 0.00; Sc -2.08 -2.08 0.00; Sc -2.08 2.08 0.00; Sc 2.08 2.08 0.00"}}, "on the Sc site": {"solution energy, eV": {"against pure Sc": {"r²SCAN": 1.55, "PBEsol": 1.68, "RPBE": 1.36, "optB86b-vdW": 1.64}, "Al-rich": {"r²SCAN": -0.41, "PBEsol": -0.21, "RPBE": -0.39, "optB86b-vdW": -0.27}, "Sc-rich": {"r²SCAN": 1.55, "PBEsol": 1.68, "RPBE": 1.36, "optB86b-vdW": 1.64}}, "agreement": "r²SCAN, PBEsol, RPBE and optB86b-vdW put its value against pure Sc from 1.36 to 1.68 eV, a spread of 21% of r²SCAN's value.", "in r²SCAN": {"guest's nearest atoms' distances, Å": {"Al": [2.43, 2.58, 2.58, 2.62, 2.62, 2.8, 2.8, 3.07, 3.07, 3.14, 3.14]}, "guest's Bader charge, e": -2.97, "guest's Bader volume, Å³": 29.2, "guest's moment, μB": 0.0, "relaxation volume, Å³": -6.6, "those distances in the perfect crystal, Å": {"Al": [2.89, 2.89, 2.89, 2.89, 2.89, 2.89, 2.89, 2.89, 2.89, 2.89, 2.89, 2.89]}, "guest's distance from the site, Å": 0.56, "largest move of a host atom, Å": 0.15, "strain energy of the fixed cell, eV": 0.01, "atoms around the guest (x y z from it, Å)": "Al 1.71 0.04 1.72; Al 1.61 -1.98 -0.37; Al -0.38 -1.98 1.62; Al 1.59 2.05 -0.38; Al -0.38 2.04 1.60; Al 1.53 0.04 -2.34; Al -2.35 0.04 1.53; Al -0.42 -1.91 -2.37; Al -2.37 -1.91 -0.42; Al -0.43 2.01 -2.37; Al -2.38 2.01 -0.42; Al -2.41 0.05 -2.41"}}}, "compared": {"Al-rich": {"lowest of these sites": {"r²SCAN": "Al site", "PBEsol": "Al site", "RPBE": "Al site", "optB86b-vdW": "Al site"}, "each route's highest saddle over the guest on its lowest site, eV": {"by Al vacancies": {"r²SCAN": 3.56, "PBEsol": 3.6, "RPBE": 3.19, "optB86b-vdW": 3.41}}}, "Sc-rich": {"lowest of these sites": {"r²SCAN": "Al site", "PBEsol": "Al site", "RPBE": "Al site", "optB86b-vdW": "Al site"}, "each route's highest saddle over the guest on its lowest site, eV": {"by Al vacancies": {"r²SCAN": 2.91, "PBEsol": 2.97, "RPBE": 2.61, "optB86b-vdW": 2.77}}}}, "run_times": ["r²SCAN relaxation of the perfect supercell, in our DFT code (108 atoms): 33 s on 16 vCPUs (AMD EPYC).", "r²SCAN single points at the full cutoff, on the fine mesh with a search for lower electronic states, and on the coarse mesh, in our DFT code, 3 runs (108 atoms): 340 to 753 s each on 16 vCPUs (AMD EPYC).", "single points in PBEsol, RPBE, optB86b-vdW, in our DFT code, 3 runs (108 atoms): 67 to 71 s each on 8 vCPUs (AMD EPYC).", "relaxations of a reference crystal or molecule in each functional, in our DFT code, 8 runs (2 to 4 atoms): 5 to 20 s each on 8 vCPUs (AMD EPYC).", "a search for single sites' forms with the learned potential PET-OMat-S 1.0, which only proposes structures, 2 runs (108 atoms): 46 to 53 s each on 4 vCPUs (AMD EPYC, Intel Xeon).", "r²SCAN relaxations of one site, in our DFT code, 2 runs (108 atoms): 104 to 149 s each on 8 vCPUs (AMD EPYC)."]}